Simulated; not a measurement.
{"fragment": "CH3NCH2CH2N", "formula": "C3H7N2", "face": "NiAl(110)", "about": "Part of a network of reactions for the thermal atomic layer deposition of NiAl on itself. The slab was cut from the crystal at rev-vdW-DF2's lattice (a = 2.881 Å), and is 6.2 Å thick, with its lowest 50% of atoms held and Al and Ni outermost. In rev-vdW-DF2 it had the lowest surface energy of 8 endings of 5 low-index faces that aren't polar, each in its smallest cell, at chemical potentials midway between those of the film's equilibria with its two neighbouring solids. In rev-vdW-DF2's tests of this slab with Cl, CO and an adatom, a finer k-mesh than the energies' moved an energy of adsorption by up to 0.02 eV (1.2%), a wider cell (where the site was the same) by 0.01 eV (1.1%), and more held layers by 0.04 eV (2.9%), where the percentages are of those energies' mean size.", "method": "Plane-wave PAW DFT. rev-vdW-DF2 made the structures and vibrations, from starts that learned potentials proposed, and r²SCAN+rVV10, optB88-vdW and RPBE are single points on those structures. optB88-vdW is close kin to rev-vdW-DF2, so their agreement shows little, and RPBE has no dispersion, so it binds large fragments too weakly. A star marks what is adsorbed. Each fragment is alone in its cell on a clean face, where a film that grows is crowded and rough. Energies are electronic, with no zero-point energy unless they say so. The slab is Al32Ni32, with its lowest 32 atoms held, in a cell of 0.94 nm² by 22.5 Å, with a dipole correction. Its k-mesh is 2×2 shifted for structures and 3×3 for energies, which are extrapolated from a Gaussian smearing of 0.2 eV. Each energy had a search for lower electronic states. rev-vdW-DF2's also tested for a magnet, and the other methods have spin only where it found one. Free molecules and solids were relaxed in rev-vdW-DF2 too, in cells and meshes of their own, and each method has one cutoff for them and the slab. Atoms count as bonded within 1.22 times the sum of their covalent radii plus 0.1 Å, and hollows of different stacking aren't told apart. Wavenumbers are with the slab held still, so by the reduced mass the stretch of a bond to one of its atoms is too low, by up to about half where that atom is much the lighter.", "search": "The learned potential PET-MAD relaxed 112 starts, which were made by docking it at random sites. It then tried 96 changes to the lowest. Another learned potential relaxed 144 more starts. DFT relaxed 5 of the proposed structures.", "known_errors": ["Against 9 binding energies of H, O and small molecules on Ru, Rh and Ir, derived from measurements, the mean absolute error was 0.33 eV (29% of the mean size) in rev-vdW-DF2, 0.49 (43%) in r²SCAN+rVV10, 0.33 (29%) in optB88-vdW and 0.29 (25%) in RPBE. In rev-vdW-DF2, all of them were too strong. RPBE's error is mostly that of NH₃ and two alkanes, which it binds too weakly or not at all. In rev-vdW-DF2, 7 differences between them of over 0.2 eV (0.61 on average) were 25% off, and 100% had the right sign. So rev-vdW-DF2 missed our pass mark (0.2 eV and 25%, with differences under 50% off and 85% right in sign). Trends between faces are barely tested. No measured case had a halogen, a precursor or a large ligand, or was on Mo or a compound.", "A random 75 early fragments were searched again, about three times as hard and from another seed. In rev-vdW-DF2 that found a state over 0.1 eV lower (3% of a mean formation energy) in 6 of them, by at most 0.8 eV. The larger ones among them had had about 50 to 65 starts on PET-MAD, where later ones have 112."], "first_starts_that_became_something_else_on_PET-MAD": {"CH3NCHCH2N* + H*": 15, "CH2NCH2CH2N* + H*": 11, "CH3NCH2* + HCN* + H*": 3, "CH3NCH2CN* + 2 H*": 3, "others": 7}, "formation_energy_eV": {"reaction": "3 CH4(g) + 2 NH3(g) → CH3NCH2CH2N* + 5.5 H2(g)", "rev-vdW-DF2": 2.57, "r²SCAN+rVV10": 2.91, "optB88-vdW": 2.39, "RPBE": 4.59, "range": "2.20 eV, 71% of their mean size (0.52 eV without RPBE)", "signs": "agree"}, "in_rev-vdW-DF2": {"bonded": "N to 1 Al and 1 Ni; N to 2 Al and 1 Ni", "bonds_to_the_slab_Å": {"N5–Al(s)": [1.93], "N5–Ni(s)": [2.17], "N12–Al(s)": [1.9, 1.9], "N12–Ni(s)": [1.99]}, "own_bonds_Å": {"C1–N5": 1.47, "N5–C6": 1.47, "C6–C9": 1.53, "C9–N12": 1.47}, "bader_charge_e": -1.99, "bader_charges_e": {"C1": 0.29, "N5": -1.28, "C6": 0.32, "C9": 0.34, "N12": -1.67}, "work_function_eV": {"clean": 4.89, "with_it": 4.08}, "d_band_centre_of_the_bonded_atoms_when_clean_eV": -1.53, "largest_move_of_a_slab_atom_Å": 0.31, "wavenumbers_cm-1": "119 121 189 219 251 285 293 363 427 459 532 614 840 882 947 1008 1036 1085 1094 1145 1193 1237 1292 1305 1387 1407 1422 1437 1437 2785 2873 2895 2915 2930 2934 2943", "poses_and_their_eV_above_it_on_the_structures_mesh": [["N to 1 Al and 1 Ni; N to 2 Al and 1 Ni", 0.0], ["N to 1 Al and 1 Ni; N to 2 Al and 1 Ni", 0.14], ["N to 2 Al; N to 2 Al and 2 Ni", 0.27], ["N to 1 Al and 1 Ni; N to 2 Al and 2 Ni", 0.3], ["N to 1 Al; N to 2 Al and 2 Ni", 0.38]], "structure_Å": "C1 0.00 0.00 2.63; H2 -0.06 -0.68 3.50; H3 0.02 1.04 2.99; H4 0.96 -0.21 2.12; N5 -1.13 -0.25 1.72; C6 -2.39 -0.06 2.46; H7 -2.30 -0.47 3.49; H8 -3.20 -0.64 1.95; C9 -2.79 1.42 2.49; H10 -2.02 2.01 3.00; H11 -3.74 1.55 3.05; N12 -2.95 1.87 1.10; Al(s) -0.89 -1.37 0.17; Ni(s) -1.51 1.02 0.01; Al(s) -2.56 3.43 0.09; Al(s) -4.26 1.10 -0.05"}, "run_times": ["a search for a fragment's poses with the learned potential PET-MAD (76 atoms): 973 s on 16 vCPUs (Intel Xeon).", "relaxations with a learned potential, and not DFT (76 atoms): 18 s on one shared H100.", "rev-vdW-DF2 relaxation of a slab, 6 runs (64 to 76 atoms): 23 to 495 s each on 16 vCPUs (AMD EPYC, Intel Xeon).", "rev-vdW-DF2 single point on a slab, with a search for lower electronic states, 3 runs (64 to 76 atoms): 11 to 152 s each on 16 vCPUs (AMD EPYC).", "r²SCAN+rVV10 single point on a slab, with a search for lower electronic states, 2 runs (64 to 76 atoms): 71 to 101 s each on 16 vCPUs (AMD EPYC).", "optB88-vdW single point on a slab, with a search for lower electronic states, 2 runs (64 to 76 atoms): 18 to 48 s each on 16 vCPUs (AMD EPYC).", "RPBE single point on a slab, with a search for lower electronic states, 2 runs (64 to 76 atoms): 17 to 31 s each on 16 vCPUs (AMD EPYC, Intel Xeon).", "rev-vdW-DF2 force constants of an adsorbate by finite differences in the DFT code, 2 runs (76 atoms): 458 to 479 s each on 16 vCPUs (Intel Xeon)."]}